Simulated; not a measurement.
{"series": "O on Si in 4H-SiC", "what_changes": "the dopant's concentration, and with it the shape of its ordered array", "about": "These values are gathered from the members' own records, and the series may have further members that aren't given here. A pair of members is compared in the methods that have both. The methods disagree on it if two put it in opposite orders, each by more than any stated margin, and it's otherwise too close to tell if one is within that margin. Signs are counted likewise. A percentage is null where the mean size is within the margin. Agreement between methods doesn't show that they're right.", "quantities": [{"quantity": "free electrons for each dopant, with holes negative", "methods_and_checks": ["Plane-wave PAW calculations in VASP 6.6.1 (our patched build) of ordered supercells with the undoped lattice, on r²SCAN's structures (with rVV10 in a layered host), with no spin–orbit coupling. Our own script unfolds their bands onto the host's."], "members": [{"member": "1.56% of the Si sites (7.6×10²⁰ cm⁻³)", "note": "It takes the site Si 2b, beside 4 C (hexagonal). It lowers its site's symmetry to the point group m. Another site or form lies close, and the other methods might prefer it. In HSE06, r²SCAN, TASK and LAK it has a moment. In HSE06, r²SCAN, TASK and LAK other states lie between the host's edges, so the cell's own gap is narrower.", "HSE06": 0.0, "r²SCAN": 0.0, "TASK": 0.0, "LAK": 0.0}, {"member": "2.78% of the Si sites (1.3×10²¹ cm⁻³)", "note": "It takes the site Si 2b, beside 4 C (hexagonal). It lowers its site's symmetry to the point group m. Another site or form lies close, and the other methods might prefer it. In HSE06, r²SCAN, TASK and LAK it has a moment. In HSE06, r²SCAN, TASK and LAK other states lie between the host's edges, so the cell's own gap is narrower.", "HSE06": 0.0, "r²SCAN": 0.0, "TASK": 0.0, "LAK": 0.0}, {"member": "6.25% of the Si sites (3.0×10²¹ cm⁻³)", "note": "It takes the site Si 2a, beside 4 C (quasi-cubic). It lowers its site's symmetry to the point group m. The dopant's neighbours lie only 1.75 Å from the next dopant's, so this structure and its levels may be peculiar to this array. Another site or form lies close, and the other methods might prefer it. In HSE06, r²SCAN, TASK and LAK a band edge isn't well defined.", "HSE06": 0.0, "r²SCAN": 0.0, "TASK": 0.0, "LAK": 0.0}], "agreement": {"margin": 0.15, "all methods": {"on_each_member's_sign": {"agree": 0, "disagree": 0, "too_close_to_tell": 3}, "on_each_pair's_order": {"agree": 0, "disagree": 0, "too_close_to_tell": 3}}, "r²SCAN against HSE06": {"on_each_member's_sign": {"agree": 0, "disagree": 0, "too_close_to_tell": 3}, "on_each_pair's_order": {"agree": 0, "disagree": 0, "too_close_to_tell": 3}, "mean_difference": 0.0, "mean_absolute_difference_as_percent_of_the_mean_size": null, "mean_absolute_difference_in_changes_between_members_as_percent_of_their_mean_size": null}, "TASK against HSE06": {"on_each_member's_sign": {"agree": 0, "disagree": 0, "too_close_to_tell": 3}, "on_each_pair's_order": {"agree": 0, "disagree": 0, "too_close_to_tell": 3}, "mean_difference": 0.0, "mean_absolute_difference_as_percent_of_the_mean_size": null, "mean_absolute_difference_in_changes_between_members_as_percent_of_their_mean_size": null}, "LAK against HSE06": {"on_each_member's_sign": {"agree": 0, "disagree": 0, "too_close_to_tell": 3}, "on_each_pair's_order": {"agree": 0, "disagree": 0, "too_close_to_tell": 3}, "mean_difference": 0.0, "mean_absolute_difference_as_percent_of_the_mean_size": null, "mean_absolute_difference_in_changes_between_members_as_percent_of_their_mean_size": null}}}, {"quantity": "the gap between the cell's own filled and empty bands, at the undoped lattice, in eV", "methods_and_checks": ["Plane-wave PAW calculations in VASP 6.6.1 (our patched build) of ordered supercells with the undoped lattice, on r²SCAN's structures (with rVV10 in a layered host), with no spin–orbit coupling. Our own script unfolds their bands onto the host's. It's over the k-points that were run, and counts the dopant's own bands. It's negative where they overlap, and isn't given where the carriers are clearly free or a band is partly filled."], "members": [{"member": "1.56% of the Si sites (7.6×10²⁰ cm⁻³)", "note": "It takes the site Si 2b, beside 4 C (hexagonal). It lowers its site's symmetry to the point group m. Another site or form lies close, and the other methods might prefer it. In HSE06, r²SCAN, TASK and LAK it has a moment. In HSE06, r²SCAN, TASK and LAK other states lie between the host's edges, so the cell's own gap is narrower.", "HSE06": 1.578, "r²SCAN": 0.892, "TASK": 1.017, "LAK": 1.158}, {"member": "2.78% of the Si sites (1.3×10²¹ cm⁻³)", "note": "It takes the site Si 2b, beside 4 C (hexagonal). It lowers its site's symmetry to the point group m. Another site or form lies close, and the other methods might prefer it. In HSE06, r²SCAN, TASK and LAK it has a moment. In HSE06, r²SCAN, TASK and LAK other states lie between the host's edges, so the cell's own gap is narrower.", "HSE06": 1.051, "r²SCAN": 0.338, "TASK": 0.432, "LAK": 0.609}, {"member": "6.25% of the Si sites (3.0×10²¹ cm⁻³)", "note": "It takes the site Si 2a, beside 4 C (quasi-cubic). It lowers its site's symmetry to the point group m. The dopant's neighbours lie only 1.75 Å from the next dopant's, so this structure and its levels may be peculiar to this array. Another site or form lies close, and the other methods might prefer it. In HSE06, r²SCAN, TASK and LAK a band edge isn't well defined.", "HSE06": 2.781, "r²SCAN": 2.103, "TASK": 2.406, "LAK": 2.473}], "agreement": {"margin": 0.01, "all methods": {"on_each_member's_sign": {"agree": 3, "disagree": 0}, "on_each_pair's_order": {"agree": 3, "disagree": 0}}, "r²SCAN against HSE06": {"on_each_member's_sign": {"agree": 3, "disagree": 0}, "on_each_pair's_order": {"agree": 3, "disagree": 0}, "mean_difference": -0.692, "mean_absolute_difference_as_percent_of_the_mean_size": 38.4, "mean_absolute_difference_in_changes_between_members_as_percent_of_their_mean_size": 2.0}, "TASK against HSE06": {"on_each_member's_sign": {"agree": 3, "disagree": 0}, "on_each_pair's_order": {"agree": 3, "disagree": 0}, "mean_difference": -0.518, "mean_absolute_difference_as_percent_of_the_mean_size": 28.7, "mean_absolute_difference_in_changes_between_members_as_percent_of_their_mean_size": 14.1}, "LAK against HSE06": {"on_each_member's_sign": {"agree": 3, "disagree": 0}, "on_each_pair's_order": {"agree": 3, "disagree": 0}, "mean_difference": -0.39, "mean_absolute_difference_as_percent_of_the_mean_size": 21.6, "mean_absolute_difference_in_changes_between_members_as_percent_of_their_mean_size": 7.7}}}, {"quantity": "the change in the gap between the host's band edges, at the undoped lattice, in eV", "methods_and_checks": ["Plane-wave PAW calculations in VASP 6.6.1 (our patched build) of ordered supercells with the undoped lattice, on r²SCAN's structures (with rVV10 in a layered host), with no spin–orbit coupling. Our own script unfolds their bands onto the host's. None of these functionals has the carriers' dynamical screening, which narrows a real doped crystal's gap, and only the hybrid has part of their exchange. The gap's narrowing by carriers missed our check: for Si in β-Ga₂O₃ and Zn in GaAs, HSE06 gave only about 12% of that inferred from measurements, and the meta-GGAs about 5%. For 11 isovalent dopants in tetrahedral hosts and In₂O₃, HSE06's change of gap, with the lattice free, always had the measured sign, and a median error of 0.02 eV, or 18% (15 to 34% in the meta-GGAs). It missed our check on the differences between one host's dopants. The array's shape matters. For 147 dopants in two shapes of cell, scaled to one concentration, r²SCAN's change of gap differed by a median of 0.012 eV (28% of it), and for one in ten by over 0.04 eV, or more than its own size. The edges are the host's own, at Γ and at M, and each is the mean of any states that the dopant splits, at one k-point of the cell. Its own states, a split-off one or another valley may lie further into the gap."], "members": [{"member": "1.56% of the Si sites (7.6×10²⁰ cm⁻³)", "note": "It takes the site Si 2b, beside 4 C (hexagonal). It lowers its site's symmetry to the point group m. Another site or form lies close, and the other methods might prefer it. In HSE06, r²SCAN, TASK and LAK it has a moment. In HSE06, r²SCAN, TASK and LAK other states lie between the host's edges, so the cell's own gap is narrower.", "HSE06": 0.015, "r²SCAN": 0.002, "TASK": 0.001, "LAK": -0.012}, {"member": "2.78% of the Si sites (1.3×10²¹ cm⁻³)", "note": "It takes the site Si 2b, beside 4 C (hexagonal). It lowers its site's symmetry to the point group m. Another site or form lies close, and the other methods might prefer it. In HSE06, r²SCAN, TASK and LAK it has a moment. In HSE06, r²SCAN, TASK and LAK other states lie between the host's edges, so the cell's own gap is narrower.", "HSE06": 0.157, "r²SCAN": 0.115, "TASK": 0.102, "LAK": 0.097}, {"member": "6.25% of the Si sites (3.0×10²¹ cm⁻³)", "note": "It takes the site Si 2a, beside 4 C (quasi-cubic). It lowers its site's symmetry to the point group m. The dopant's neighbours lie only 1.75 Å from the next dopant's, so this structure and its levels may be peculiar to this array. Another site or form lies close, and the other methods might prefer it. In HSE06, r²SCAN, TASK and LAK a band edge isn't well defined."}], "agreement": {"margin": 0.01, "all methods": {"on_each_member's_sign": {"agree": 1, "disagree": 1}, "on_each_pair's_order": {"agree": 1, "disagree": 0}}, "r²SCAN against HSE06": {"on_each_member's_sign": {"agree": 1, "disagree": 0, "too_close_to_tell": 1}, "on_each_pair's_order": {"agree": 1, "disagree": 0}, "mean_difference": -0.0275, "mean_absolute_difference_as_percent_of_the_mean_size": 32.0, "mean_absolute_difference_in_changes_between_members_as_percent_of_their_mean_size": 20.4}, "TASK against HSE06": {"on_each_member's_sign": {"agree": 1, "disagree": 0, "too_close_to_tell": 1}, "on_each_pair's_order": {"agree": 1, "disagree": 0}, "mean_difference": -0.0345, "mean_absolute_difference_as_percent_of_the_mean_size": 40.1, "mean_absolute_difference_in_changes_between_members_as_percent_of_their_mean_size": 28.9}, "LAK against HSE06": {"on_each_member's_sign": {"agree": 1, "disagree": 1}, "on_each_pair's_order": {"agree": 1, "disagree": 0}, "mean_difference": -0.0435, "mean_absolute_difference_as_percent_of_the_mean_size": 50.6, "mean_absolute_difference_in_changes_between_members_as_percent_of_their_mean_size": 23.2}}}, {"quantity": "the change in the gap once the lattice is free, in eV", "methods_and_checks": ["Plane-wave PAW calculations in VASP 6.6.1 (our patched build) of ordered supercells with the undoped lattice, on r²SCAN's structures (with rVV10 in a layered host), with no spin–orbit coupling. Our own script unfolds their bands onto the host's. None of these functionals has the carriers' dynamical screening, which narrows a real doped crystal's gap, and only the hybrid has part of their exchange. The gap's narrowing by carriers missed our check: for Si in β-Ga₂O₃ and Zn in GaAs, HSE06 gave only about 12% of that inferred from measurements, and the meta-GGAs about 5%. For 11 isovalent dopants in tetrahedral hosts and In₂O₃, HSE06's change of gap, with the lattice free, always had the measured sign, and a median error of 0.02 eV, or 18% (15 to 34% in the meta-GGAs). It missed our check on the differences between one host's dopants. The array's shape matters. For 147 dopants in two shapes of cell, scaled to one concentration, r²SCAN's change of gap differed by a median of 0.012 eV (28% of it), and for one in ten by over 0.04 eV, or more than its own size. The edges are the host's own, at Γ and at M, and each is the mean of any states that the dopant splits, at one k-point of the cell. Its own states, a split-off one or another valley may lie further into the gap. To that is added the undoped host's change of gap, in r²SCAN, under the strain that would free the doped cell."], "members": [{"member": "1.56% of the Si sites (7.6×10²⁰ cm⁻³)", "note": "It takes the site Si 2b, beside 4 C (hexagonal). It lowers its site's symmetry to the point group m. Another site or form lies close, and the other methods might prefer it. In HSE06, r²SCAN, TASK and LAK it has a moment. In HSE06, r²SCAN, TASK and LAK other states lie between the host's edges, so the cell's own gap is narrower.", "HSE06": 0.03, "r²SCAN": 0.017, "TASK": 0.016, "LAK": 0.003}, {"member": "2.78% of the Si sites (1.3×10²¹ cm⁻³)", "note": "It takes the site Si 2b, beside 4 C (hexagonal). It lowers its site's symmetry to the point group m. Another site or form lies close, and the other methods might prefer it. In HSE06, r²SCAN, TASK and LAK it has a moment. In HSE06, r²SCAN, TASK and LAK other states lie between the host's edges, so the cell's own gap is narrower.", "HSE06": 0.183, "r²SCAN": 0.14, "TASK": 0.127, "LAK": 0.122}, {"member": "6.25% of the Si sites (3.0×10²¹ cm⁻³)", "note": "It takes the site Si 2a, beside 4 C (quasi-cubic). It lowers its site's symmetry to the point group m. The dopant's neighbours lie only 1.75 Å from the next dopant's, so this structure and its levels may be peculiar to this array. Another site or form lies close, and the other methods might prefer it. In HSE06, r²SCAN, TASK and LAK a band edge isn't well defined."}], "agreement": {"margin": 0.01, "all methods": {"on_each_member's_sign": {"agree": 1, "disagree": 0, "too_close_to_tell": 1}, "on_each_pair's_order": {"agree": 1, "disagree": 0}}, "r²SCAN against HSE06": {"on_each_member's_sign": {"agree": 2, "disagree": 0}, "on_each_pair's_order": {"agree": 1, "disagree": 0}, "mean_difference": -0.028, "mean_absolute_difference_as_percent_of_the_mean_size": 26.3, "mean_absolute_difference_in_changes_between_members_as_percent_of_their_mean_size": 19.6}, "TASK against HSE06": {"on_each_member's_sign": {"agree": 2, "disagree": 0}, "on_each_pair's_order": {"agree": 1, "disagree": 0}, "mean_difference": -0.035, "mean_absolute_difference_as_percent_of_the_mean_size": 32.9, "mean_absolute_difference_in_changes_between_members_as_percent_of_their_mean_size": 27.5}, "LAK against HSE06": {"on_each_member's_sign": {"agree": 1, "disagree": 0, "too_close_to_tell": 1}, "on_each_pair's_order": {"agree": 1, "disagree": 0}, "mean_difference": -0.044, "mean_absolute_difference_as_percent_of_the_mean_size": 41.3, "mean_absolute_difference_in_changes_between_members_as_percent_of_their_mean_size": 22.2}}}, {"quantity": "the lattice's mean linear strain over the dopants' density, in Å³", "methods_and_checks": ["r²SCAN in VASP 6.6.1 (our patched build): the stress of an ordered supercell, relaxed at the undoped lattice, over the host's stiffness. Against measured lattices, for 17 dopants in Si, Ge, diamond, GaAs, GaSb and two oxides, the median error in the strain over the dopants' density was 0.25 Å³, or 9%, with every sign right, which passed our check. In those oxides, Nb's in SrTiO₃ was 1% too large, and Sn's in In₂O₃ 37% too small. It has no layered host."], "members": [{"member": "1.56% of the Si sites (7.6×10²⁰ cm⁻³)", "note": "It takes the site Si 2b, beside 4 C (hexagonal). It lowers its site's symmetry to the point group m. Another site or form lies close, and the other methods might prefer it. In HSE06, r²SCAN, TASK and LAK it has a moment. In HSE06, r²SCAN, TASK and LAK other states lie between the host's edges, so the cell's own gap is narrower.", "r²SCAN": 0.44}, {"member": "2.78% of the Si sites (1.3×10²¹ cm⁻³)", "note": "It takes the site Si 2b, beside 4 C (hexagonal). It lowers its site's symmetry to the point group m. Another site or form lies close, and the other methods might prefer it. In HSE06, r²SCAN, TASK and LAK it has a moment. In HSE06, r²SCAN, TASK and LAK other states lie between the host's edges, so the cell's own gap is narrower.", "r²SCAN": 0.41}, {"member": "6.25% of the Si sites (3.0×10²¹ cm⁻³)", "note": "It takes the site Si 2a, beside 4 C (quasi-cubic). It lowers its site's symmetry to the point group m. The dopant's neighbours lie only 1.75 Å from the next dopant's, so this structure and its levels may be peculiar to this array. Another site or form lies close, and the other methods might prefer it. In HSE06, r²SCAN, TASK and LAK a band edge isn't well defined.", "r²SCAN": 0.15}]}]}